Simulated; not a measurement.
{"formula": "Ca2Ir2GaAl", "space_group": "Ibam", "property": "Mössbauer parameters", "of": {"nucleus": "193Ir"}, "method": {"name": "r²SCAN", "program": "dft", "known_error": "In our tests its isomer shifts missed 7 measured ones by 0.12 mm/s on average, of a range of 2.5, but none was in an alloy."}, "notes": ["The parameters are for atoms at rest. They are calculated with harder PAW data than usual. Velocities are for the γ ray of 73 keV.", "The isomer shift is against Ir metal, from the density at the nucleus by a straight line that is fitted to the measured shifts of 7 sites. So few sites make the known error itself unsure, and five of them are complex ions, which we calculated in salts of our own choice. We have compared this nucleus's splitting with measurement in only one oxide, where they agreed.", "Spin–orbit coupling is left out, which can move the gradients at and beside Ir. In our tests it moved some heavy elements' by next to nothing, and Bi's in Bi₂Se₃ by over half."], "caution": "Some of these results are doubtful; see the notes after them.", "structure": {"cell": {"a": 5.893, "b": 13.974, "c": 5.908}, "sites": [["Ca", "8j", 0.2461, 0.1743, 0], ["Ir", "8j", 0.2437, 0.4002, 0], ["Ga", "4a", 0, 0, 0.25], ["Al", "4b", 0.5, 0, 0.25]], "relaxed_in": "r²SCAN", "starting_structure": "a calculated one from the Alexandria database"}, "values": {"sites": {"Ir": {"isomer_shift_mm_per_s": 1.7, "quadrupole_splitting_mm_per_s": null}}}, "ground_state": {"method": "r²SCAN", "program": "dft", "energy_above_hull_meV_per_atom": 63, "magnetic_order": "none"}, "notes_on_the_results": {"notes": ["At Ir the quadrupole splitting comes out as 0.56 mm/s in size. That isn't given as a value, since a coarser mesh of k-points changes it by 0.18 mm/s."]}, "run_times": {"this_property": ["r²SCAN single point with electric field gradients, 2 runs (12 atoms, 800 eV cutoff): 39 s (432 k-points) and 69 s (864 k-points) on 16 vCPUs (AMD EPYC)."]}}